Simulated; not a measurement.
{"formula": "Nb3VGa2C2", "space_group": "P3m1", "property": "magnetic ground state among collinear orders", "method": {"name": "r²SCAN", "program": "dft", "known_error": "On metals of V to Ni other than oxides and halides in our tests, it told rightly whether a magnet has a net moment or is an antiferromagnet in 82 of 96, made strong magnets' net moments 14% too large on average, and gave moments to 13 of 22 that have no magnetic order. Its competing phases and elements may have used any of our builds. Put on one zero, their energies agreed within 0.13 meV per atom in nine of ten, but about one magnetic run in fifty ended in another state."}, "notes": ["The moments are spins alone, and a site's is that within a sphere whose radius is about 0.4 of its atom's shortest bond.", "Plain r²SCAN's moments in the antiferromagnetic metals that we tested were about right where the measured ones are large, but 1 to 2 μB too high where those are about 2 μB or less. Plain r²SCAN also gives moments, small or large, to many metals that have no magnetic order."], "structure": {"cell": {"a": 3.091, "c": 13.358}, "sites": [["Nb", "1a", 0, 0, 0], ["Nb", "1a", 0, 0, 0.3281], ["Nb", "1b", "1/3", "2/3", 0.5141], ["V", "1b", "1/3", "2/3", 0.8303], ["Ga", "1a", 0, 0, 0.6781], ["Ga", "1b", "1/3", "2/3", 0.1642], ["C", "1c", "2/3", "1/3", 0.4211], ["C", "1c", "2/3", "1/3", 0.9052]], "relaxed_in": "r²SCAN", "starting_structure": "a calculated one from the Open Quantum Materials Database"}, "values": {"magnetic_order": "antiferromagnetic", "kind_of_order_is_decided_in_this_method": false, "net_moment_μB_per_formula_unit": 0.0, "site_moments_μB": {"V": [0.29, -0.29]}}, "ground_state": {"method": "r²SCAN", "program": "dft", "energy_above_hull_meV_per_atom": 23}, "notes_on_the_results": {"notes": ["The magnetic order is undecided, since the lowest states are too close to rank with confidence. The values are for one of them. Spins are opposed in 2/3 of the V–V pairs at 3.09 Å. The spins form alternating (011) layers, 2.6 Å apart. Only some starts reach its moments, and DFT often gives such a metal moments that the real one lacks, so this one's may not be real.", "This is the lowest state found from seven collinear starts. With the full k-points, and relaxed only where that promised a gain, this state lies 2.0 meV per V below the state without moments. Relaxing this order promised next to no gain, so its structure is the one to which the parallel start relaxed."]}}